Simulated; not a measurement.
{"formula": "CrAs", "space_group": "Pnma", "property": "relaxed structure and ground state", "method": {"name": "optB88-vdW", "program": "VASP 6.6.1", "in_general": "The crystal is relaxed with density functional theory in VASP, a plane-wave PAW code, using optB88-vdW, a nonlocal van der Waals functional, with spin. DFT starts from a learned potential's guess (PET-MAD or PET-OMat) where that lies near the starting structure, and from the starting structure too where the guess goes far. A few collinear magnetic orders are tried wherever a moment survives, and the relaxation keeps the starting symmetry unless such an order lowers it. All this is at 0 K, for perfectly ordered crystals, without zero-point energy, spin–orbit coupling or a Hubbard U. VASP gives the energies, forces and stresses, and our own optimiser moves the atoms and the cell, with the stress corrected for the finite cutoff.", "caveats": ["This functional's exchange is a GGA's, which makes a magnetic insulator's gap far too narrow, or closes it. In our test rev-vdW-DF2 gave NiCl₂ 1.0 eV, where HSE06 gave 4.2."]}, "notes": ["This functional's exchange is a GGA's, which makes a magnetic insulator's gap far too narrow, or closes it. In our test rev-vdW-DF2 gave NiCl₂ 1.0 eV, where HSE06 gave 4.2."], "caution": "Some of these results are doubtful; see the notes after them.", "structure": {"cell": {"a": 5.61, "b": 3.649, "c": 6.186}, "sites": [["Cr", "4c", 0.0047, 0.25, 0.215], ["As", "4c", 0.2142, 0.25, 0.5861]], "relaxed_in": "optB88-vdW", "starting_structure": "a measured one from the Crystallography Open Database", "before_relaxation": {"space_group": "Pnma", "cell": {"a": 5.741, "b": 3.486, "c": 6.222}, "sites": [["Cr", "4c", 0.01, 0.25, 0.19], ["As", "4c", 0.2, 0.25, 0.58]]}}, "values": {"volume_Å3_per_atom": 15.83, "density_g_per_cm3": 6.66, "formation_energy_eV_per_atom": -0.196, "band_gap_eV": 0.0, "magnetic_order": "antiferromagnetic", "net_spin_moment_μB_per_formula_unit": 0.0, "largest_atomic_spin_moment_μB": 2.33}, "measured": ["Measured at an unlisted temperature: a = 5.741 Å, b = 3.486 Å and c = 6.222 Å (Wyckoff, Crystal Structures, volume 1, 1963; COD 9008929). The relaxed volume is 1.7% larger. In the measured cell, the relaxed fractional coordinates put every atom within 0.16 Å of its measured place."], "notes_on_the_results": {"notes": ["Relaxed CrAs: space group Pnma, 8 atoms in the primitive cell, 15.83 Å³ per atom, 6.66 g/cm³", "Neighbours: Cr has 6 As at 2.47 to 2.58 Å and 2 Cr at 2.84 Å [CrAs₆ octahedron, angles 78 to 100°]. As has 6 Cr at 2.47 to 2.58 Å.", "Formation energy: −0.196 eV per atom, from antiferromagnetic bcc Cr (space group Im-3m) and grey As (space group R-3m).", "Magnetism: antiferromagnetic, with no net moment. Spins are opposed in half of the Cr–Cr pairs at 2.84 Å and in all at 3.23 Å. The spins form (101) layers 1.8 to 2.4 Å apart, two up and two down. The moments within atomic spheres, whose radii are about 0.4 of each atom's shortest bond and so grow with it, are Cr ±2.33 and ±2.26; As ±0.06 μB.", "This is the lowest state found from 15 collinear starts. On the structure relaxed from parallel spins, rougher runs with fewer k-points give the states these energies in meV per Cr, by the share of Cr–Cr pairs that are opposed: this order (half at 2.86 Å, all at 3.31 Å and all at 5.67 Å), −22; half at 2.86 Å, all at 3.31 Å and none at 5.67 Å, −19.6; parallel, 0; all at 2.86 Å, all at 3.31 Å and none at 5.67 Å, +2.2. With each relaxed and with the full k-points, this state lies 39 meV per Cr below parallel spins. The list leaves out further states, from +35 up.", "By our own fit to the orders' energies, the couplings compete. So a non-collinear order, which this search leaves out, may be lower.", "This order strains the crystal by up to 0.4% and shifts atoms by up to 0.04 Å, which is averaged out in the structure above.", "Band gap (optB88-vdW): none, so it is a metal. The density of states at the Fermi level, averaged over about 0.1 eV, is 0.60 per eV per atom."], "on_the_method": {"caveats": ["By our own fit to the orders' energies, the couplings compete. So a non-collinear order, which this search leaves out, may be lower."]}}, "run_times": {"this_calculation": ["VASP, optB88-vdW single point, 10 runs (8 atoms): from 51 s (54 k-points, spin-polarised, light settings) to 3.0 min (360 k-points, spin-polarised) on 16 vCPUs, summing to 20 min.", "VASP, optB88-vdW single point, 12 runs (16 atoms, spin-polarised): from 2.6 min (100 k-points, light settings) to 13 min (192 k-points) on 32 vCPUs, summing to 70 min.", "The learned potential PET-OMat, finite-difference Hessian to precondition DFT's relaxation, 5 runs: from 8 s to 9 s (both of those: 8 atoms) on 4 vCPUs (Intel Xeon), summing to 41 s.", "VASP, optB88-vdW relaxation, 3 runs (8 atoms, spin-polarised): from 7.6 min (168 k-points, 5 steps) to 14 min (160 k-points, 7 steps) on 16 vCPUs, summing to 31 min.", "VASP, optB88-vdW relaxation, 2 runs (16 atoms, spin-polarised, 5 steps): 19 min (80 k-points) and 19 min (72 k-points) on 32 vCPUs.", "VASP, optB88-vdW single point with band energies (16 atoms, 192 k-points, bands at 166 k-points, spin-polarised): 30 min on 32 vCPUs (AMD EPYC).", "Together these used 87 vCPU-hours."]}}